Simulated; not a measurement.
{"formula": "CsRb2As", "space_group": "P6_3/mmc", "property": "band gap", "method": {"name": "HSE06, without phonons or spin–orbit coupling, but for the values that name the coupling", "program": "dft", "known_error": "In our tests on 27 semiconductors to which it gave under 1 eV, HSE06 missed the measured gap by 0.2 eV on average."}, "notes": ["The change that spin–orbit coupling makes to the gap is from HSE06 made self-consistent with it."], "caution": "The crystal's structure or ground state is in some doubt; see the notes after the results.", "values": {"band_gap_eV": 0.33, "gap_type": "indirect", "valence_top_at": "H", "conduction_bottom_at": "Γ", "least_direct_gap_eV": 0.51, "least_direct_gap_at": "Γ", "band_gap_with_spin_orbit_eV": 0.31, "least_direct_gap_with_spin_orbit_eV": 0.5}, "structure": {"cell": {"a": 6.224, "c": 10.494}, "sites": [["Cs", "2b", 0, 0, 0.25], ["Rb", "4f", "1/3", "2/3", 0.5809], ["As", "2c", "1/3", "2/3", 0.25]], "relaxed_in": "r²SCAN+rVV10", "starting_structure": "a calculated one from the Alexandria database"}, "ground_state": {"method": "r²SCAN+rVV10", "program": "dft", "energy_above_hull_meV_per_atom": 40, "band_gap_eV": 0.06, "magnetic_order": "none"}, "notes_on_the_results": {"notes": ["The remaining notes are on the crystal's structure and ground state.", "The crystal's relaxation began in space group Cmcm with 8 atoms in the primitive cell, and ended within 0.03 Å of the higher symmetry of space group P6_3/mmc.", "The crystal lies 40 meV per atom above another structure of this formula, one from our own calculations in space group Fm-3m."]}, "run_times": {"this_property": ["HSE06 single point with band energies, 4 runs (8 atoms): from 24 s (16 k-points, bands at 4 k-points) to 39 s (75 k-points, bands at 5 k-points) on 16 vCPUs (Intel Xeon), summing to 2.2 min.", "r²SCAN+SOC single point with band energies (8 atoms, 108 k-points, with a search for the band edges over many further k-points): 16 s on 16 vCPUs (Intel Xeon).", "HSE06+SOC single point with band energies, 2 runs (8 atoms, 16 k-points): 85 s (bands at 1 k-point) and 3.3 min (bands at 4 k-points) on 16 vCPUs (Intel Xeon).", "r²SCAN single point, 2 runs (8 atoms): 12 s (108 k-points) and 14 s (32 k-points) on 4 vCPUs (Intel Xeon).", "r²SCAN single point with band energies (8 atoms, 75 k-points, bands at 76 k-points): 9 s on 16 vCPUs (Intel Xeon).", "r²SCAN single point with band energies (8 atoms, 75 k-points, bands at 35 k-points): 16 s on 4 vCPUs (Intel Xeon).", "Together these used 2.0 vCPU-hours."]}}